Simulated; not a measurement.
{"formula": "SrThP2", "space_group": "R-3m", "property": "spin–orbit splittings at the band edges", "method": {"name": "r²SCAN with spin–orbit coupling", "program": "dft", "known_error": "In our tests on 11 semiconductors with no atom heavier than tellurium, r²SCAN's split-off energies were typically 5% under the measured ones (in Carrier and Wei, arXiv:cond-mat/0403409), while its gaps are usually too narrow, and its spin splittings have had only one test against measurement (Sakano et al., arXiv:1205.3005)."}, "notes": ["The bands, and so the gap, were made self-consistent with spin–orbit coupling, with no atom moved.", "The crystal has an inversion, which with time reversal keeps every level twofold, so no band's spins are split.", "Coordinates of k are in the reciprocal axes of the conventional cell."], "caution": "The crystal's structure or ground state is in some doubt; see the notes after the results.", "values": {"r²SCAN_gap_without_the_coupling_eV": 0.74, "r²SCAN_gap_with_the_coupling_eV": 0.68, "valence_top_at": "Γ", "conduction_bottom_at": "zone-boundary point k = (0, 0.5, 1)", "valence_spin_splitting_meV": 0, "valence_spin_splitting_coefficient_α_eV_Å": 0, "conduction_spin_splitting_meV": 0, "conduction_spin_splitting_coefficient_α_eV_Å": 0}, "structure": {"cell": {"a": 4.255, "c": 21.02}, "sites": [["Sr", "3a", 0, 0, 0], ["Th", "3b", 0, 0, 0.5], ["P", "6c", 0, 0, 0.2418]], "relaxed_in": "r²SCAN+rVV10", "starting_structure": "a calculated one from the Alexandria database"}, "ground_state": {"method": "r²SCAN+rVV10", "program": "dft", "energy_above_hull_meV_per_atom": 0, "magnetic_order": "none"}, "notes_on_the_results": {"notes": ["Without the coupling, the valence edge at Γ has three levels within 190 meV. With it, the second pair of levels there lies 95 meV lower than the first, and the third 239 meV lower. The closest fit to one threefold level has a split-off energy of 112 meV. That doesn't count as a value, since the fit misses one of the levels by 26 meV.", "Without the coupling, the conduction edge isn't a threefold level that lies clear of the other bands, so it gets no split-off energy.", "The remaining notes are on the crystal's structure and ground state.", "At its size, the gap in r²SCAN+rVV10 is typically 20 to 40% too narrow, by our tests, and can be under half the real one."]}, "run_times": {"this_property": ["r²SCAN single point, 2 runs (4 atoms): 3 s (108 k-points) and 6 s (392 k-points) on 4 vCPUs (AMD EPYC).", "r²SCAN single point with band energies, 2 runs (4 atoms, 242 k-points): 6 s (bands at 32 k-points) and 9 s (bands at 150 k-points) on 4 vCPUs (AMD EPYC).", "r²SCAN+SOC single point with band energies (4 atoms, 196 k-points, with a search for the band edges over many further k-points): 7 s on 16 vCPUs (AMD EPYC).", "Together these used 3.5 vCPU-minutes."]}}